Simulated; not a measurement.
{"formula": "NiRh2Ir", "space_group": "Pmmm", "property": "plasma frequency and Fermi velocity", "method": {"name": "r²SCAN", "program": "The DFT code and BoltzTraP2 26.3.1", "known_error": "In our tests on 28 metals, its plasma frequencies missed the measured ones by 13% in the median and were mostly too high, most of all in the magnets Fe and FeSn, at 1.7 and 2.6 times the measured."}, "notes": ["BoltzTraP2 interpolated the bands from 2210 irreducible k-points. The sums over the Fermi surface are at 300 K, without spin–orbit coupling. The plasma frequency is Drude's, unscreened. All electrons are taken to have one mean free path λ, which isn't calculated. Correlations that make electrons heavier are left out.", "These are the figures of the magnetic order that is given, and can change much with that order.", "The remaining notes are on the crystal's structure and ground state.", "r²SCAN can give a metal moments that are too large, or that the real one lacks, and can choose the wrong order."], "structure": {"cell": {"a": 2.679, "b": 3.741, "c": 5.257}, "sites": [["Ni", "1a", 0, 0, 0], ["Rh", "2t", 0.5, 0.5, 0.2457], ["Ir", "1c", 0, 0, 0.5]], "relaxed_in": "r²SCAN", "starting_structure": "a calculated one from the Alexandria database"}, "values": {"plasma_frequency_eV": 5.56, "rms_fermi_velocity_1e5_m_per_s": 3.81, "resistivity_times_mean_free_path_1e-16_ohm_m2": 6.53, "lowest_plasma_frequency_eV": 4.76, "highest_plasma_frequency_eV": 6.55, "resistivity_times_mean_free_path_along_best_axis_1e-16_ohm_m2": 4.76, "resistivity_times_mean_free_path_along_worst_axis_1e-16_ohm_m2": 8.55}, "ground_state": {"method": "r²SCAN", "program": "dft", "energy_above_hull_meV_per_atom": 28, "magnetic_order": "antiferromagnetic"}, "notes_on_the_results": {"notes": ["The plasma frequency is 6.55 eV along a, 5.21 along c and 4.76 along b, with a root mean square of 5.56. On their own k-mesh, these sums have 1.07 states per eV and atom at the Fermi level.", "The resistivity times λ is 4.76 × 10⁻¹⁶ Ω m² along a, 7.56 along c and 8.55 along b, with a harmonic mean of 6.53."]}, "run_times": {"this_property": ["r²SCAN single point with band energies, 12 runs (8 atoms, 2,090 k-points, spin-polarised): from 22 s to 96 s (both of those: bands at 442 k-points) on 16 vCPUs, summing to 11 min.", "BoltzTraP2, band interpolation and Boltzmann transport, 4 runs (8 atoms, 28 bands): from 6 s (130 irreducible k-points) to 46 s (2,210 irreducible k-points) on 4 vCPUs (AMD EPYC), summing to 76 s.", "Together these used 3.0 vCPU-hours."]}}